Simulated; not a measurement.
{"material": "I4/mmm La₂BiO₂(103) on Pm-3m Pd₃Sn(110)", "family": "joints between two conductors", "design": {"substrate": "Pd3Sn", "film": "La2BiO2", "fit": 1}, "method": "One abrupt interface between two stoichiometric slabs in vacuum, at 0 K, with the film strained to the substrate. Each crystal was relaxed beforehand in r²SCAN+rVV10 in VASP. The learned potential PET-MAD ranked its faces and endings, and with D3 chose the arrangement, and but for a ferromagnet set the film's thinning and inner displacements and each slab's far face, which DFT holds as they are. r²SCAN+rVV10 in our DFT code (PAW, 480 eV, dipole correction) relaxed up to 6 Å on each side of the interface, and the same atoms of each slab alone, for up to three pairs of endings. The values are those of the pair with the highest work of separation less what its two cuts cost in the potential.", "check_against_measurements": {"summary": "The works were compared with published values for 30 pairs. The 6 pairs of solid elements, whose values rest on estimated surface energies, were 0.27 J/m² off (root mean square), but the 24 of a metal on a carbide, nitride or boride, mostly measured as liquid drops and then raised by 28% (the median by which the solid metals' calculated surface energies exceed their liquids' measured surface tensions), were 1.3 J/m² too high on average, and their differences hardly beat predicting none (1.15 against 1.26 J/m²). The work functions of 41 faces, nearly all of elements, were 0.31 eV off, and 0.11 eV too low on average. Works between other compounds, and the distance, are unchecked. About a fifth of the library was added after this comparison: most of its magnets, ordered alloys and semimetals, every crystal of over 24 atoms, and those with Pr, Nd or a noble gas.", "properties": {"work of separation": {"bar": "missed, with an error in a change of 1.18 J/m², against a bar of 0.45 and 1.44 for predicting no change", "least_change_taken_as_resolved": "1.45 J/m²"}, "contact potential": {"bar": "missed, with an error in a change of 0.41 eV, against a bar of 0.30 and 0.82 for predicting no change", "least_change_taken_as_resolved": "0.45 eV"}}}, "known_limit": "Where a line on other endings gives only their values, their warnings weren't printed. Such an ending may have a field, charge in its bands, next to no gap or rearranged atoms, as about half of those in a test of junctions did.", "warnings": ["Nothing tests whether the two crystals would react, or whether this interface could be grown. Other faces, endings or oxygen contents can give very different values."], "substrate": {"formula": "Pd3Sn", "space_group": "Pm-3m", "lattice_lengths_A": [3.993, 3.993, 3.993], "face": "(110)", "cells_in_the_ending": 1, "outer_planes_before_relaxing": "Pd₂, PdSn at 1.4 Å, Pd₂ at 2.8 Å", "bare_work_function_eV": 4.33}, "film": {"formula": "La2BiO2", "space_group": "I4/mmm", "lattice_lengths_A": [4.058, 4.058, 14.129], "face": "(103)", "cells_in_the_ending": 1, "outer_planes_before_relaxing": "O, La₂Bi at 0.8 Å, O at 1.5 Å", "bare_work_function_eV": 3.43}, "fit": "3 cells of La₂BiO₂(103) on 5 of Pd₃Sn(110), with [31-1] along [1-1-2], in 112.7 Å² and 160 atoms; the film is strained by +3.5% and −4.0% in the plane and +0.4% along its normal", "values": {"work_of_separation_J_per_m2": 1.77, "shortest_distance_across_A": 2.2, "contact_potential_eV": -0.89}, "standard_errors": {}, "definitions": {"work_of_separation_J_per_m2": "The energy to part the interface into two relaxed slabs, with the film still strained.", "shortest_distance_across_A": "The shortest distance between an atom of the substrate and one of the film.", "contact_potential_eV": "The film's work function less the substrate's, on the bare faces that join."}, "search": ["the learned potential PET-MAD, with D3's dispersion, relaxed 32 placings of 3 pairs of endings, and has a work of separation of 1.88 J/m² for this one", "Pd₃Sn ends, before relaxing and in one cell of its face, in Pd₂, PdSn at 1.4 Å, Pd₂ at 2.8 Å", "La₂BiO₂ ends, before relaxing and in one cell of its face, in O, La₂Bi at 0.8 Å, O at 1.5 Å"], "other_endings": ["in the same DFT with Pd₃Sn ending in Pd, PdSn at 1.4 Å, Pd₂ at 2.8 Å, which ranks 0.44 J/m² behind: contact potential −0.82 eV and work of separation 1.50 J/m²", "in the same DFT with Pd₃Sn ending in PdSn, Pd₂ at 1.4 Å, PdSn at 2.8 Å, which ranks 0.64 J/m² behind: contact potential −1.12 eV and work of separation 1.13 J/m²"], "bonding": "shortest distance across 2.20 Å (O–Pd, the film's atom first); contacts within 1.17 times their covalent radii and 0.7 Å of both atoms' shortest: O–Pd 2.7 per nm² at 2.20–2.28 Å, Bi–Pd 7.1 per nm² at 2.66–3.05 Å, La–Pd 6.2 per nm² at 2.83–3.51 Å", "structure": {"cell_A": [[-7.986, 5.647, 0.0], [-3.993, -11.294, 0.0], [0.0, 0.0, 38.4]], "symbols": "Pd Sn Pd Pd Pd Sn Pd Pd Pd Sn Pd Pd Pd Sn Pd Pd Pd Sn Pd Pd Pd Sn Pd Pd Pd Sn Pd Pd Pd Sn Pd Pd Pd Sn Pd Pd Pd Sn Pd Pd Pd Sn Pd Pd Pd Sn Pd Pd Pd Sn Pd Pd Pd Sn Pd Pd Pd Sn Pd Pd Pd Sn Pd Pd Pd Sn Pd Pd Pd Sn Pd Pd Pd Sn Pd Pd Pd Sn Pd Pd Pd Sn Pd Pd Pd Sn Pd Pd Pd Sn Pd Pd Pd Sn Pd Pd Pd Sn Pd Pd O La Bi La O O La Bi La O O La Bi La O O La Bi La O O La Bi La O O La Bi La O O La Bi La O O La Bi La O O La Bi La O O La Bi La O O La Bi La O O La Bi La O", "substrate_atoms": 100, "positions_from_the_learned_potential_A": [[-7.99, -5.64, 6.74], [-7.99, -2.82, 6.7], [-5.99, -1.43, 7.99], [-5.99, -4.21, 7.98], [-7.98, -2.82, 9.45], [-7.98, -5.65, 9.45], [-5.99, -4.24, 10.82], [-5.99, -1.41, 10.82], [-7.99, -5.65, 12.24], [-7.99, -2.82, 12.24], [-5.99, -1.41, 13.65], [-5.99, -4.24, 13.65], [-7.99, -2.82, 15.07], [-7.96, -5.65, 15.07], [-5.98, -4.22, 16.47], [-6.02, -1.43, 16.44], [-7.92, -5.66, 17.87], [-7.98, -2.83, 17.97], [-6.04, -1.32, 19.14], [-5.98, -4.27, 19.34], [-7.99, 0.0, 6.74], [-7.99, 2.83, 6.7], [-5.99, 4.22, 7.99], [-5.99, 1.43, 7.98], [-7.98, 2.83, 9.45], [-7.98, 0.0, 9.45], [-5.99, 1.41, 10.82], [-9.98, -7.06, 10.82], [-7.99, -0.0, 12.24], [-7.99, 2.82, 12.24], [-5.99, 4.24, 13.65], [-5.99, 1.41, 13.65], [-8.0, 2.82, 15.07], [-8.01, -0.0, 15.06], [-6.01, 1.4, 16.36], [-9.96, -7.07, 16.41], [-8.08, 0.04, 17.83], [-8.05, 2.84, 17.93], [-5.88, 4.16, 19.08], [-6.03, 1.41, 19.02], [-3.99, -5.64, 6.74], [-3.99, -2.82, 6.7], [-2.0, -1.43, 7.99], [-2.0, -4.21, 7.98], [-3.99, -2.82, 9.45], [-3.99, -5.65, 9.45], [-2.0, -4.24, 10.82], [-2.0, -1.41, 10.82], [-3.99, -5.65, 12.24], [-3.99, -2.82, 12.24], [-2.0, -1.41, 13.65], [-2.0, -4.24, 13.65], [-4.0, -2.82, 15.05], [-3.99, -5.64, 15.07], [-2.05, -4.2, 16.48], [-2.01, -1.42, 16.43], [-4.01, -5.61, 17.88], [-4.04, -2.79, 17.98], [-2.02, -1.37, 19.2], [-2.06, -4.17, 19.35], [-3.99, 0.0, 6.74], [-7.99, -8.47, 6.7], [-5.99, -7.07, 7.99], [-5.99, -9.86, 7.98], [-7.98, -8.47, 9.45], [-3.99, 0.0, 9.45], [-2.0, 1.41, 10.82], [-5.99, -7.06, 10.82], [-3.99, -0.0, 12.24], [-3.99, 2.82, 12.24], [-5.99, -7.06, 13.65], [-2.0, 1.41, 13.65], [-7.96, -8.47, 15.06], [-4.0, -0.01, 15.04], [-5.94, -9.9, 16.42], [-5.95, -7.08, 16.49], [-3.99, 0.01, 17.77], [-7.89, -8.5, 17.87], [-5.85, -7.14, 19.36], [-2.0, 1.34, 19.17], [-3.99, -11.29, 6.74], [-3.99, -8.47, 6.7], [-9.98, -1.43, 7.99], [-9.98, -4.21, 7.98], [-3.99, -8.47, 9.45], [-11.98, -5.65, 9.45], [-9.98, -4.24, 10.82], [-9.98, -1.41, 10.82], [0.0, 0.0, 12.24], [-3.99, -8.47, 12.24], [-9.98, -1.41, 13.65], [-9.98, -4.24, 13.65], [-3.99, -8.47, 15.05], [-7.97, 5.63, 15.05], [-9.96, -4.25, 16.42], [-10.01, -1.43, 16.46], [-7.97, 5.58, 17.83], [-3.98, -8.51, 17.92], [-10.0, -1.36, 19.25], [-10.04, -4.3, 19.13], [-6.52, -0.51, 31.7], [-4.42, -1.28, 30.92], [-2.25, -4.33, 31.01], [-8.03, -2.08, 31.0], [-5.95, -2.85, 30.16], [-4.04, -1.44, 28.64], [-3.24, -6.03, 27.9], [-7.75, 0.22, 27.92], [-5.56, -3.01, 27.79], [-3.45, -3.83, 27.07], [-2.76, -6.24, 25.58], [-8.61, -1.39, 24.88], [-5.02, -0.47, 24.72], [-2.96, -4.07, 24.75], [-8.87, 0.75, 23.97], [-8.09, -1.62, 22.61], [-5.97, -2.46, 21.97], [-2.54, -2.43, 21.61], [-8.22, 0.5, 21.61], [-6.07, -0.34, 21.12], [-7.85, -4.27, 31.7], [-5.75, -5.04, 30.92], [-3.58, -8.09, 31.01], [-9.36, -5.84, 31.0], [-7.28, -6.62, 30.16], [-5.37, -5.2, 28.64], [-4.57, -9.79, 27.9], [-9.08, -3.55, 27.92], [-6.89, -6.78, 27.79], [-4.79, -7.59, 27.07], [-4.12, -9.99, 25.56], [-9.97, -5.15, 24.81], [-6.41, -4.89, 24.72], [-4.31, -7.79, 24.75], [-10.17, -2.93, 24.02], [-9.58, -5.33, 22.5], [-7.47, -6.14, 21.71], [-3.9, -5.7, 20.92], [-9.59, -3.15, 21.67], [-7.43, -3.96, 21.1], [-5.18, 3.26, 31.7], [-7.08, -8.81, 30.92], [-0.92, -0.56, 31.01], [-6.7, 1.69, 31.0], [-4.62, 0.91, 30.16], [-6.7, -8.97, 28.64], [-1.91, -2.26, 27.9], [-6.42, 3.98, 27.92], [-4.23, 0.75, 27.79], [-2.12, -0.06, 27.07], [-1.48, -2.48, 25.56], [-7.33, 2.36, 24.75], [-3.86, 2.67, 24.74], [-1.65, -0.28, 24.75], [-7.54, 4.58, 23.98], [-6.85, 2.17, 22.44], [-4.69, 1.45, 21.56], [-5.15, -9.04, 21.53], [-7.17, 4.4, 21.64], [-9.02, -7.64, 21.05]], "relaxed_positions_A": [[-7.99, -5.64, 6.74], [-7.99, -2.82, 6.7], [-5.99, -1.43, 7.99], [-5.99, -4.21, 7.98], [-7.98, -2.82, 9.45], [-7.98, -5.65, 9.45], [-5.99, -4.24, 10.82], [-5.99, -1.41, 10.82], [-7.99, -5.65, 12.24], [-7.99, -2.82, 12.24], [-5.99, -1.41, 13.65], [-5.99, -4.24, 13.65], [-7.99, -2.81, 15.06], [-7.97, -5.65, 15.05], [-5.99, -4.2, 16.48], [-6.03, -1.4, 16.45], [-7.92, -5.66, 17.84], [-7.96, -2.82, 17.93], [-6.03, -1.31, 19.13], [-5.99, -4.29, 19.33], [-7.99, 0.0, 6.74], [-7.99, 2.83, 6.7], [-5.99, 4.22, 7.99], [-5.99, 1.43, 7.98], [-7.98, 2.83, 9.45], [-7.98, 0.0, 9.45], [-5.99, 1.41, 10.82], [-9.98, -7.06, 10.82], [-7.99, 0.0, 12.24], [-7.99, 2.82, 12.24], [-5.99, 4.24, 13.65], [-5.99, 1.41, 13.65], [-8.01, 2.83, 15.07], [-8.01, 0.01, 15.06], [-6.01, 1.42, 16.37], [-9.97, -7.06, 16.42], [-8.07, 0.06, 17.86], [-8.08, 2.86, 17.93], [-5.86, 4.17, 19.07], [-6.03, 1.45, 19.01], [-3.99, -5.64, 6.74], [-3.99, -2.82, 6.7], [-2.0, -1.43, 7.99], [-2.0, -4.21, 7.98], [-3.99, -2.82, 9.45], [-3.99, -5.65, 9.45], [-2.0, -4.24, 10.82], [-2.0, -1.41, 10.82], [-3.99, -5.65, 12.24], [-3.99, -2.82, 12.24], [-2.0, -1.41, 13.65], [-2.0, -4.24, 13.65], [-4.01, -2.81, 15.06], [-3.99, -5.63, 15.06], [-2.06, -4.19, 16.5], [-2.02, -1.4, 16.45], [-4.03, -5.59, 17.89], [-4.06, -2.77, 17.95], [-2.06, -1.37, 19.23], [-2.08, -4.16, 19.38], [-3.99, 0.0, 6.74], [-7.99, -8.47, 6.7], [-5.99, -7.07, 7.99], [-5.99, -9.86, 7.98], [-7.98, -8.47, 9.45], [-3.99, 0.0, 9.45], [-2.0, 1.41, 10.82], [-5.99, -7.06, 10.82], [-3.99, 0.0, 12.24], [-3.99, 2.82, 12.24], [-5.99, -7.06, 13.65], [-2.0, 1.41, 13.65], [-7.97, -8.47, 15.06], [-4.0, 0.0, 15.04], [-5.94, -9.9, 16.42], [-5.94, -7.06, 16.47], [-4.0, 0.04, 17.8], [-7.84, -8.49, 17.85], [-5.85, -7.17, 19.32], [-1.98, 1.33, 19.21], [-3.99, -11.29, 6.74], [-3.99, -8.47, 6.7], [-9.98, -1.43, 7.99], [-9.98, -4.21, 7.98], [-3.99, -8.47, 9.45], [-11.98, -5.65, 9.45], [-9.98, -4.24, 10.82], [-9.98, -1.41, 10.82], [0.0, 0.0, 12.24], [-3.99, -8.47, 12.24], [-9.98, -1.41, 13.65], [-9.98, -4.24, 13.65], [-3.98, -8.47, 15.05], [-7.97, 5.63, 15.05], [-9.96, -4.23, 16.42], [-10.01, -1.4, 16.46], [-7.97, 5.58, 17.86], [-3.98, -8.53, 17.87], [-10.01, -1.37, 19.22], [-10.01, -4.31, 19.12], [-6.47, -0.55, 31.73], [-4.37, -1.32, 30.95], [-2.2, -4.37, 31.05], [-7.98, -2.12, 31.03], [-5.91, -2.89, 30.2], [-3.99, -1.48, 28.67], [-3.19, -6.07, 27.93], [-7.71, 0.18, 27.95], [-5.51, -3.05, 27.82], [-3.41, -3.87, 27.1], [-2.75, -6.27, 25.57], [-8.6, -1.43, 24.88], [-5.05, -0.47, 24.74], [-2.94, -4.09, 24.76], [-8.85, 0.72, 23.98], [-8.08, -1.66, 22.6], [-5.92, -2.51, 22.0], [-2.53, -2.36, 21.68], [-8.22, 0.47, 21.61], [-6.06, -0.41, 21.13], [-7.8, -4.31, 31.73], [-5.7, -5.08, 30.95], [-3.53, -8.13, 31.05], [-9.32, -5.88, 31.03], [-7.24, -6.66, 30.2], [-5.32, -5.24, 28.67], [-4.52, -9.83, 27.93], [-9.04, -3.59, 27.95], [-6.85, -6.82, 27.82], [-4.74, -7.63, 27.1], [-4.09, -10.02, 25.56], [-9.95, -5.19, 24.81], [-6.42, -4.83, 24.76], [-4.29, -7.83, 24.78], [-10.15, -2.98, 24.02], [-9.56, -5.38, 22.5], [-7.46, -6.19, 21.68], [-3.87, -5.75, 20.93], [-9.57, -3.19, 21.68], [-7.39, -3.99, 21.1], [-5.14, 3.22, 31.73], [-7.04, -8.85, 30.95], [-0.87, -0.6, 31.05], [-6.65, 1.65, 31.03], [-4.57, 0.87, 30.2], [-6.66, -9.01, 28.67], [-1.86, -2.3, 27.93], [-6.38, 3.94, 27.95], [-4.18, 0.71, 27.82], [-2.08, -0.1, 27.1], [-1.45, -2.51, 25.57], [-7.32, 2.33, 24.74], [-3.84, 2.64, 24.74], [-1.63, -0.31, 24.77], [-7.51, 4.55, 23.99], [-6.84, 2.13, 22.42], [-4.66, 1.38, 21.54], [-5.15, -9.02, 21.56], [-7.17, 4.37, 21.63], [-9.0, -7.7, 21.01]], "largest_force_eV_per_A": 0.058}, "run_times": ["structure search with the learned potential PET-MAD and D3 (160 atoms): 304 s on 16 vCPUs (AMD EPYC).", "r²SCAN+rVV10 relaxation of a slab in our DFT code, 7 runs (60 to 160 atoms): 65 to 791 s each on 16 vCPUs (AMD EPYC, Intel Xeon).", "r²SCAN+rVV10 single point of a slab in our DFT code, 3 runs (160 atoms): 271 to 464 s each on 60 vCPUs (AMD EPYC, Intel Xeon).", "r²SCAN+rVV10 single point of a slab in our DFT code, 4 runs (60 to 100 atoms): 83 to 316 s each on 16 vCPUs (AMD EPYC, Intel Xeon)."]}